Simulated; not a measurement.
{"formula": "LaScW2C3", "space_group": "Cm", "property": "plasma frequency and Fermi velocity", "method": {"name": "r²SCAN", "program": "The DFT code and BoltzTraP2 26.3.1", "known_error": "In our tests on 28 metals, its plasma frequencies missed the measured ones by 13% in the median and were mostly too high, most of all in the magnets Fe and FeSn, at 1.7 and 2.6 times the measured."}, "notes": ["BoltzTraP2 interpolated the bands from 531 irreducible k-points. The sums over the Fermi surface are at 300 K, without spin–orbit coupling. The plasma frequency is Drude's, unscreened. All electrons are taken to have one mean free path λ, which isn't calculated. Correlations that make electrons heavier are left out."], "values": {"plasma_frequency_eV": 2.64, "rms_fermi_velocity_1e5_m_per_s": 4.52, "resistivity_times_mean_free_path_1e-16_ohm_m2": 33.4, "lowest_plasma_frequency_eV": 1.9, "highest_plasma_frequency_eV": 3.01, "resistivity_times_mean_free_path_along_best_axis_1e-16_ohm_m2": 26.4, "resistivity_times_mean_free_path_along_worst_axis_1e-16_ohm_m2": 53.4}, "structure": {"cell": {"a": 11.918, "b": 3.333, "c": 5.773, "beta": 113.93}, "sites": [["La", "2a", 0, 0, 0], ["Sc", "2a", 0.2181, 0, 0.6448], ["W", "2a", 0.4383, 0, 0.4747], ["W", "2a", 0.7563, 0, 0.1167], ["C", "2a", 0.3466, 0, 0.0685], ["C", "2a", 0.6051, 0, 0.7715], ["C", "2a", 0.8428, 0, 0.5286]], "relaxed_in": "r²SCAN", "starting_structure": "a calculated one from the Open Quantum Materials Database"}, "ground_state": {"method": "r²SCAN", "program": "dft", "energy_above_hull_meV_per_atom": 106, "magnetic_order": "none"}, "notes_on_the_results": {"notes": ["The plasma frequency is 3.01 eV along b, 2.87 at 27° from [101] and 1.90 at 14° from [10−1], with a root mean square of 2.64. On their own k-mesh, these sums have 0.20 states per eV and atom at the Fermi level.", "The resistivity times λ is 26.4 × 10⁻¹⁶ Ω m² along b, 30.1 at 27° from [101] and 53.4 at 14° from [10−1], with a harmonic mean of 33.4."]}, "run_times": {"this_property": ["r²SCAN single point with band energies, 3 runs (7 atoms, 432 k-points): from 10 s (bands at 214 k-points) to 35 s (bands at 531 k-points) on 16 vCPUs (Intel Xeon), summing to 63 s.", "BoltzTraP2, band interpolation and Boltzmann transport, 2 runs (7 atoms, 4 bands): 4 s (214 irreducible k-points) and 5 s (531 irreducible k-points) on 4 vCPUs (AMD EPYC).", "Together these used 17 vCPU-minutes."]}}